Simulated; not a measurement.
{"property": "binding energies and charge levels of a defect pair", "host": "monoclinic ZrO₂", "formula": "ZrO2", "space_group": "P2_1/c", "defect": "Mg on a site of Zr next to Si on a site of Zr", "symbol": "Mg_Zr–Si_Zr", "method": "The defects' values and the gaps are calculated by DFT, and not measured. The main ones are the hybrid HSE06's, with PBE0's and r²SCAN's beside them where those were obtained. The program is the DFT code, a plane-wave PAW code, at 420 eV, with one mean-value k-point in each supercell. In every functional the cell is held at r²SCAN's lattice, and the host's sites and the distances between them are r²SCAN's. At each charge r²SCAN relaxed many starts in the small cell (sites, bonds made or broken, spins and random moves), and the best of those in the main cell. HSE06 then relaxed the best few at the charges that might be stable, with further starts where a carrier might settle on one atom. PBE0, whose gap is wider, relaxed HSE06's lowest states again. Charged cells have Kumagai and Oba's correction (Phys. Rev. B 89, 195205), by our own code, with the static permittivity. Band edges are the perfect crystal's in the same functional, a hybrid's from a coarse mesh plus r²SCAN's change to a fine one, and they aren't shifted to the measured gap. As a check of the size, r²SCAN's lowest structures were relaxed again in the large cell. There is no spin–orbit coupling, dispersion term or vibrational energy. Each run's spin is collinear and fixed. Open shells with no net spin were tried only on dangling bonds in a covalent crystal, or where some moments had turned over by themselves. Holes on separate anions were mostly tried only with parallel spins, so their net spin is undecided.", "known_error": "Against 60 measured levels of pairs, most of them in Si and none a deep one in an oxide, this method's HSE06 missed by 0.09 eV on average and by at most 0.42, so close levels or spins may be in the wrong order, and 14 of the 60 came out metastable or at or beyond a band's edge. Against 18 measured binding energies HSE06 missed by 0.21 eV on average and by at most 0.74, nearly always binding too strongly. Other functionals' values weren't checked against measurements. Levels in wide-gap oxides and nitrides are probably less sure, since they move with the share of exact exchange. The large cell moved about 95% of r²SCAN's levels and bindings by 0.09 eV or less, though it tends to move a layered host's further. Searching 61 defects again, with three times the random moves, found a lower state in HSE06 for 5 of them, by 0.2 to 0.5 eV, and at 7 of 183 stable charges.", "definitions": "The two parts are nearest neighbours of their kinds of site, and an interstitial lies beside its partner or on an atom beside it. A binding energy is the separate parts' energy less the pair's, so it's positive where they attract. At a fixed charge the parts share it in the cheapest way that their counted states allow, which may leave a hole (h⁺) or an electron (e⁻) to the crystal. At a given Fermi level each has its own stable charge, and electrons come and go at that level. A neutral defect is the lowest of its neutral state and its charged ones with their carriers given to the crystal, at the band's edge or self-trapped. Each charge has the lowest sites, shape and spin that were found for it, so a level may join states on unlike sites. Levels are thermodynamic. Stable charges, structures and unlabelled values are HSE06's. A level at or just beyond an edge is of a localised state, and may lie inside the real gap, above all where HSE06's is too narrow. Another functional's values are for the same charges, from its own valence band, and may lie outside its own gap. They're left out where no such state was obtained in it, or its lowest isn't counted. A state isn't counted if a carrier has over 30% of its weight spread on the far half of the atoms, so shallow, hydrogen-like levels are missing, and such a donor or acceptor shows as charged across the gap. Nor is one in which the host breaks down at an extreme charge, by joining its anions with more holes than the parts bring or by further atoms leaving their sites, though most that have a milder charge's shape do count, as do most pairs with v_O at +2. Such states weren't searched in full. A state's energy is its cell's less the perfect cell's, with its electrons exchanged at the valence band's top and no reservoir for its atoms. Its nearest atoms are in Å from its middle. An atom's moment is the spin in its share of the cell, which can be a neighbour's dangling bond's. A small v is a vacancy.", "notes_with_values_in_HSE06_unless_they_name_another_method": ["Some of these results are doubtful; see the notes after them."], "band_gap_eV": {"HSE06": 5.21, "PBE0": 5.97, "r2SCAN": 4.16}, "binding_energies": {"at_fixed_charge": [{"reaction": "Mg_Zr(0) + Si_Zr(+1) → Mg_Zr–Si_Zr(+1)", "binding_eV": {"HSE06": 1.02, "r2SCAN": 1.11}}, {"reaction": "Mg_Zr(0) + Si_Zr(0) → Mg_Zr–Si_Zr(0)", "binding_eV": {"HSE06": 1.02, "PBE0": 1.03, "r2SCAN": 1.12, "r2SCAN_in_the_large_cell": 1.09}}, {"reaction": "Mg_Zr(-2) + Si_Zr(0) → Mg_Zr–Si_Zr(-2)", "binding_eV": {"HSE06": 0.57, "PBE0": 0.57, "r2SCAN": 0.53, "r2SCAN_in_the_large_cell": 0.5}}, {"reaction": "Mg_Zr(-2) + Si_Zr(-1) → Mg_Zr–Si_Zr(-3)", "binding_eV": {"HSE06": 0.26, "PBE0": 0.26, "r2SCAN": 0.26, "r2SCAN_in_the_large_cell": 0.24}}], "by_fermi_level_in_HSE06": [{"fermi_level": "the host's own trapped hole's", "reaction": "Mg_Zr(+2) + Si_Zr(+1) + 2 e⁻ → Mg_Zr–Si_Zr(+1)", "doubt": "Undecided, since in HSE06 it would move by -0.3 eV with the rearranged states that aren't counted.", "binding_eV": {"HSE06": 0.48}}, {"fermi_level": "mid-gap", "reaction": "Mg_Zr(-2) + Si_Zr(0) → Mg_Zr–Si_Zr(-2)", "binding_eV": {"HSE06": 0.57}}, {"fermi_level": "the conduction band's bottom", "reaction": "Mg_Zr(-2) + Si_Zr(-2) → Mg_Zr–Si_Zr(-3) + e⁻", "binding_eV": {"HSE06": -0.12}}], "between_neutral_defects_in_HSE06": {"binding_eV": {"HSE06": 1.02}, "with_their_carriers_in_the_crystal": []}}, "stable_charges_in_HSE06": [1, 0, -2, -3], "charge_transition_levels": [{"transition": "(+1/0)", "above_valence_band_eV": {"HSE06": 0.76, "r2SCAN": 0.14}, "below_conduction_band_in_HSE06_eV": 4.44}, {"transition": "(0/-2)", "above_valence_band_eV": {"HSE06": 1.58, "PBE0": 1.97, "r2SCAN": 0.86, "r2SCAN_in_the_large_cell": 0.87}, "below_conduction_band_in_HSE06_eV": 3.62}, {"transition": "(-2/-3)", "above_valence_band_eV": {"HSE06": 5.05, "PBE0": 5.43, "r2SCAN": 4.21, "r2SCAN_in_the_large_cell": 4.24}, "below_conduction_band_in_HSE06_eV": 0.16}], "levels_of_metastable_charges_between": [{"transition": "(0/-1)", "above_valence_band_eV": {"HSE06": 1.87, "r2SCAN": 1.09}, "below_conduction_band_in_HSE06_eV": 3.34}, {"transition": "(-1/-2)", "above_valence_band_eV": {"HSE06": 1.29, "r2SCAN": 0.62}, "below_conduction_band_in_HSE06_eV": 3.91}], "parts_alone": {"Mg_Zr": {"stable_charges_in_HSE06": [2, 1, 0, -2], "charge_transition_levels": [{"transition": "(+2/+1)", "above_valence_band_eV": {"HSE06": 0.23, "PBE0": 0.61}, "below_conduction_band_in_HSE06_eV": 4.98}, {"transition": "(+1/0)", "above_valence_band_eV": {"HSE06": 0.66, "PBE0": 1.04}, "below_conduction_band_in_HSE06_eV": 4.55}, {"transition": "(0/-2)", "above_valence_band_eV": {"HSE06": 1.36, "PBE0": 1.74, "r2SCAN": 0.57, "r2SCAN_in_the_large_cell": 0.57}, "below_conduction_band_in_HSE06_eV": 3.85}], "levels_of_metastable_charges_between": [{"transition": "(0/-1)", "above_valence_band_eV": {"HSE06": 1.71, "PBE0": 2.09, "r2SCAN": 0.77, "r2SCAN_in_the_large_cell": 0.79}, "below_conduction_band_in_HSE06_eV": 3.5}, {"transition": "(-1/-2)", "above_valence_band_eV": {"HSE06": 1.0, "PBE0": 1.39, "r2SCAN": 0.36, "r2SCAN_in_the_large_cell": 0.35}, "below_conduction_band_in_HSE06_eV": 4.2}]}, "Si_Zr": {"stable_charges_in_HSE06": [1, 0, -1, -2], "charge_transition_levels": [{"transition": "(+1/0)", "above_valence_band_eV": {"HSE06": 0.76, "PBE0": 1.15, "r2SCAN": 0.15, "r2SCAN_in_the_large_cell": 0.14}, "below_conduction_band_in_HSE06_eV": 4.45}, {"transition": "(0/-1)", "above_valence_band_eV": {"HSE06": 4.74, "PBE0": 5.12, "r2SCAN": 3.94, "r2SCAN_in_the_large_cell": 3.98}, "below_conduction_band_in_HSE06_eV": 0.47}, {"transition": "(-1/-2)", "above_valence_band_eV": {"HSE06": 4.83, "PBE0": 5.23, "r2SCAN": 4.2, "r2SCAN_in_the_large_cell": 4.2}, "below_conduction_band_in_HSE06_eV": 0.38}]}}, "states": [{"method": "HSE06", "charge": 1, "stable_for_fermi_levels_eV": [0.0, 0.76], "net_spin_μB": 1, "structure": "One O lies between the sites, with 1 O at 1.45 Å, 1 Si at 1.80 Å and 2 Zr at 2.37 to 2.88 Å. One Mg lies on a 7-fold site of Zr, with 6 O at 2.07 to 2.22 Å. One Si lies 0.56 Å from a 7-fold site of Zr, with 5 O at 1.65 to 1.81 Å. A 3-fold site of O is empty, 1.24 Å from the O, 2.29 Å from the Mg and 2.48 Å from the Si. Its largest moments, in μB, are 0.84 on O.", "energy_eV": {"HSE06": 5821.792}, "of_which_Kumagai_Oba_correction_eV": -0.181, "nearest_atoms": ["O -1.07 0.15 -0.34", "Mg 2.05 -1.45 -0.01", "Si -1.03 1.66 0.64", "O -2.21 0.02 -1.23", "O 0.49 2.30 0.65", "O -2.11 2.60 1.60", "O -0.51 0.62 2.01", "O -1.76 2.50 -0.79", "O 3.43 -2.61 -1.03", "O 2.45 0.04 1.38", "O 0.97 -2.13 -1.70", "O 0.48 -2.72 0.79", "O 2.92 0.13 -1.25", "O 2.95 -2.57 1.67", "Zr -0.65 -1.14 -2.28", "O -2.96 -0.09 1.55", "O 0.50 0.42 -2.90", "Zr -3.40 -1.49 0.08", "O -1.81 -2.59 -0.98"], "next_state_found": {"method": "HSE06", "higher_by_eV": {"HSE06": 0.58}, "net_spin_μB": 1, "structure": "One Si lies 0.78 Å from a 7-fold site of Zr, with 4 O at 1.63 to 1.68 Å. One Mg lies 0.39 Å from a 7-fold site of Zr, with 7 O at 2.00 to 2.58 Å. Those two atoms are 4.46 Å apart. Of the host's other atoms, these have drawn together: O–Zr from 3.61 to 2.69 Å and O–O from 2.55 to 1.47 Å. Of the host's other atoms, these have drawn apart: Zr–O from 2.07 to 3.16 Å. Its largest moments, in μB, are 0.85 on O."}}, {"method": "HSE06", "charge": 0, "stable_for_fermi_levels_eV": [0.76, 1.58], "net_spin_μB": 0, "structure": "One O lies between the sites, with 1 O at 1.44 Å, 1 Si at 1.80 Å and 2 Zr at 2.38 to 2.87 Å. One Mg lies on a 7-fold site of Zr, with 6 O at 2.07 to 2.34 Å. One Si lies 0.57 Å from a 7-fold site of Zr, with 5 O at 1.65 to 1.81 Å. A 3-fold site of O is empty, 1.25 Å from the O, 2.28 Å from the Mg and 2.49 Å from the Si.", "energy_eV": {"HSE06": 5822.555}, "of_which_Kumagai_Oba_correction_eV": 0, "nearest_atoms": ["O -1.05 0.19 -0.35", "Mg 1.99 -1.54 0.01", "Si -1.02 1.70 0.63", "O -2.20 0.07 -1.23", "O 0.51 2.32 0.64", "O -2.08 2.63 1.60", "O -0.50 0.65 2.00", "O -1.74 2.54 -0.80", "O 0.62 -2.90 0.74", "O 3.44 -2.59 -1.04", "O 1.02 -2.04 -1.82", "O 2.45 0.05 1.38", "O 3.02 -2.54 1.68", "Zr -0.63 -1.10 -2.30", "O 2.95 0.17 -1.26", "O -2.94 -0.06 1.54", "O 0.50 0.49 -2.90", "Zr -3.37 -1.46 0.08", "O -1.76 -2.53 -0.99"], "next_state_found": {"method": "HSE06", "higher_by_eV": {"HSE06": 0.14}, "net_spin_μB": 0, "structure": "One O lies between the sites, with 1 O at 1.45 Å and 1 Si at 1.69 Å. One Mg lies on a 7-fold site of Zr, with 6 O at 2.00 to 2.27 Å. One Si lies 0.72 Å from a 7-fold site of Zr, with 4 O at 1.62 to 1.69 Å. A 4-fold site of O is empty, 1.30 Å from the O, 2.48 Å from the Mg and 2.66 Å from the Si."}}, {"method": "HSE06", "charge": -1, "stable_for_fermi_levels_eV": null, "net_spin_μB": 1, "structure": "One Mg lies on a 7-fold site of Zr, with 7 O at 2.04 to 2.42 Å. One Si lies between the sites, with 4 O at 1.60 to 1.68 Å. A 7-fold site of Zr is empty, 4.07 Å from the Mg and 1.46 Å from the Si. Those two atoms are 2.97 Å apart. Its largest moments, in μB, are 0.85 on O.", "energy_eV": {"HSE06": 5824.427}, "of_which_Kumagai_Oba_correction_eV": 0.324}, {"method": "HSE06", "charge": -2, "stable_for_fermi_levels_eV": [1.58, 5.05], "net_spin_μB": 0, "structure": "One Mg lies on a 7-fold site of Zr, with 7 O at 2.02 to 2.47 Å and 1 Si at 2.87 Å. One Si lies 0.83 Å from a 7-fold site of Zr, with 4 O at 1.63 to 1.72 Å and 1 Mg at 2.87 Å. Those two atoms are 2.87 Å apart.", "energy_eV": {"HSE06": 5825.722}, "of_which_Kumagai_Oba_correction_eV": 0.807, "nearest_atoms": ["Mg 0.98 -0.43 0.95", "Si -0.98 0.43 -0.95", "O -0.12 -0.94 -1.15", "O -0.50 0.88 0.54", "O -0.40 1.50 -2.06", "O -2.60 0.94 -0.64", "O -0.27 -1.94 1.58", "O 2.40 -1.50 -0.20", "O 1.67 1.08 2.28", "O 2.14 -1.53 2.52", "O 2.13 1.24 -0.46", "O -2.79 -1.72 -0.08", "Zr -1.91 2.21 1.25"], "next_state_found": {"method": "HSE06", "higher_by_eV": {"HSE06": 0.18}, "net_spin_μB": 0, "structure": "One Si lies 0.58 Å from a 7-fold site of Zr, with 4 O at 1.62 to 1.70 Å. One Mg lies on a 7-fold site of Zr, with 7 O at 2.06 to 2.47 Å. Those two atoms are 2.89 Å apart."}}, {"method": "HSE06", "charge": -3, "stable_for_fermi_levels_eV": [5.05, 5.21], "net_spin_μB": 1, "structure": "One Mg lies on a 7-fold site of Zr, with 7 O at 2.06 to 2.39 Å and 1 Si at 2.81 Å. One Si lies 0.74 Å from a 7-fold site of Zr, with 3 O at 1.64 to 1.67 Å and 1 Mg at 2.81 Å. Those two atoms are 2.81 Å apart. Its largest moments, in μB, are 0.60 on Si.", "energy_eV": {"HSE06": 5830.768}, "of_which_Kumagai_Oba_correction_eV": 1.429, "nearest_atoms": ["Mg 0.92 -0.31 1.02", "Si -0.92 0.31 -1.02", "O 0.23 -0.86 -1.00", "O -0.79 0.87 0.54", "O -0.36 1.58 -1.96", "O -0.30 -1.83 1.70", "O 1.60 1.17 2.39", "O 2.51 -1.46 -0.06", "O 2.10 -1.43 2.66", "O 2.07 1.32 -0.30", "O -3.34 1.37 -0.11", "O -2.83 -1.56 0.05", "O -2.35 -1.48 -2.81", "O -2.83 1.30 -3.05"], "next_state_found": {"method": "HSE06", "higher_by_eV": {"HSE06": 0.2}, "net_spin_μB": 1, "structure": "One Mg lies on a 7-fold site of Zr, with 7 O at 2.02 to 2.60 Å. One Si lies 0.72 Å from a 7-fold site of Zr, with 3 O at 1.64 to 1.69 Å and 1 Zr at 2.87 Å. Those two atoms are 3.63 Å apart. Its largest moments, in μB, are 0.60 on Si."}}, {"method": "HSE06", "charge": -4, "stable_for_fermi_levels_eV": null, "net_spin_μB": 0, "structure": "One Mg lies on a 7-fold site of Zr, with 7 O at 2.08 to 2.41 Å and 1 Si at 2.85 Å. One Si lies 0.58 Å from a 7-fold site of Zr, with 3 O at 1.73 to 1.78 Å and 1 Mg at 2.85 Å. Those two atoms are 2.85 Å apart.", "energy_eV": {"HSE06": 5836.108}, "of_which_Kumagai_Oba_correction_eV": 2.218}], "search": {"charges_tried": [-6, -5, -4, -3, -2, -1, 0, 1, 2], "r2SCAN_relaxations_in_the_small_cell": 642, "r2SCAN_relaxations_in_the_main_cell": 64, "HSE06_relaxations": 49}, "host_crystal": {"lattice": "relaxed in r²SCAN", "primitive_cell_Å": ["5.1540 0.0000 -0.0098", "0.0000 5.2256 0.0000", "-0.8618 0.0000 5.2606"], "atoms_Å": ["Zr 0.9036 0.2201 1.5249", "Zr 3.3885 5.0055 3.7259", "Zr 3.8195 2.8328 1.0956", "Zr 0.4727 2.3927 4.1552", "O -0.1904 3.8812 2.7459", "O 4.4826 1.3444 2.5049", "O 4.0516 1.2684 5.1352", "O 0.2405 3.9572 0.1156", "O 1.6574 0.8734 3.4432", "O 2.6348 4.3522 1.8076", "O 2.2039 3.4861 4.4379", "O 2.0883 1.7394 0.8129"], "static_permittivity_in_r2SCAN_xx_yy_zz": [22.5, 21.0, 16.8], "supercells": {"small": {"atoms": 72, "nearest_image_Å": 9.6}, "main": {"atoms": 144, "nearest_image_Å": 12.5, "matrix": [[-1, -2, -1], [1, -2, 1], [-2, 1, 1]], "k_point": [0.23, -0.23, 0.208]}, "large": {"atoms": 288, "nearest_image_Å": 16}}}, "notes_on_the_results": {"notes_with_values_in_HSE06_unless_they_name_another_method": ["Mg_Zr–Si_Zr(+1) has more of the host's atoms off their sites than at -2, so its further carriers may be held by the rearranged host as much as by the defect.", "Mg_Zr–Si_Zr(+1) wasn't searched in full, and its shape wasn't carried to further charges.", "Mg_Zr–Si_Zr(0) has more of the host's atoms off their sites than at -2, so its further carriers may be held by the rearranged host as much as by the defect.", "Mg_Zr–Si_Zr(-3) has more electrons than such parts usually hold, near the conduction band, so some may be the host's own.", "Mg_Zr–Si_Zr(+2) has a state in which atoms of the host have joined or left their sites to take the further holes, which isn't counted. It would lie under the less positive charges for a Fermi level below 0.82 eV.", "Mg_Zr(+2) has more bonds between the host's anions than at -2, so its further holes may be held by the rearranged host as much as by the defect.", "Mg_Zr(+1) has more bonds between the host's anions than at -2, so its further holes may be held by the rearranged host as much as by the defect.", "Mg_Zr(+1) has a state in which atoms of the host have joined or left their sites to take the further holes, which isn't counted. It would lie under the less positive charges for a Fermi level below 0.91 eV. The state that is given lies 0.25 eV above it.", "Mg_Zr(+2) has a state in which atoms of the host have joined or left their sites to take the further holes, which isn't counted. It would lie under the less positive charges for a Fermi level below 0.95 eV. The state that is given lies 1.01 eV above it.", "Si_Zr(-2) has more electrons than such parts usually hold, near the conduction band, so some may be the host's own.", "In HSE06 the host traps a hole by itself, 0.17 eV from the band's edge, so a further one that a defect holds no more than 0.05 eV deeper isn't counted."]}, "run_times": ["search of many r²SCAN relaxations, four at a time, in the small cell, 12 runs (72 atoms): 747 to 3,065 s each on 16 vCPUs (AMD EPYC).", "r²SCAN relaxation, in the main cell, 66 runs: 39 to 362 s each on 8 vCPUs (AMD EPYC, Intel Xeon).", "HSE06 band edges, in the primitive cell (12 atoms): 15 s on 32 vCPUs (AMD EPYC).", "r²SCAN band edges, in the primitive cell, 2 runs (12 atoms): 4 to 33 s each on 32 vCPUs (AMD EPYC).", "HSE06 relaxation, in the main cell, 50 runs: 6 to 34 s each on one H100.", "HSE06 relaxation, in the main cell, which ended unfinished: 17 s on one H100.", "r²SCAN relaxation, in the large cell, 6 runs: 4 to 8 s each on one H100.", "PBE0 relaxation, in the main cell, 6 runs: 6 to 12 s each on one H100.", "PBE0 band edges, in the primitive cell (12 atoms): 13 s on 32 vCPUs (AMD EPYC)."]}